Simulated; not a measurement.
{"formula": "TlFe3F9", "space_group": "Amm2", "property": "effective masses", "method": {"name": "r²SCAN+U without spin–orbit coupling or phonons, as the bare bands' conductivity masses, averaged over each edge's carriers at 300 K", "program": "The DFT code and BoltzTraP2 26.3.1"}, "notes": ["A carrier's mass is the harmonic mean over directions.", "The distance to the next band is the least at one k-point, among the states within 0.1 eV of the edge.", "The moments are held in their order, which a real crystal may have lost at 300 K. Another order, even of nearly the same energy, can halve or double a heavy mass.", "Values are capped at 50 mₑ. A heavier mass is only rough, and the interpolation's noise can make it far too light.", "These masses can depend strongly on the U, and with the same U two codes differed by a quarter in one of our tests. Real carriers in such a crystal may hop as small polarons, which are left out.", "The remaining notes are on the crystal's structure and ground state.", "In our tests on five chlorides and bromides, the gap in r²SCAN with a U was up to 1.5 eV too narrow. We have tested no fluoride, whose gap may be several eV too narrow.", "r²SCAN+U can choose the wrong magnetic order, or give one to a crystal that really has none.", "With a U, an order of the d orbitals can distort a crystal far more than it really does."], "caution": "Some of these results are doubtful; see the notes after them.", "structure": {"cell": {"a": 3.898, "b": 13.078, "c": 7.62}, "sites": [["Tl", "2a", 0, 0, 0], ["Fe", "2b", 0.5, 0, 0.4098], ["Fe", "4e", 0.5, 0.2476, 0.6528], ["F", "2a", 0, 0, 0.3744], ["F", "4d", 0, 0.2462, 0.1515], ["F", "4e", 0.5, 0.1054, 0.1884], ["F", "4e", 0.5, 0.1061, 0.6109], ["F", "4e", 0.5, 0.2209, 0.9026]], "relaxed_in": "r²SCAN+U (U = 2.5 eV on Fe)", "starting_structure": "a calculated one from the Alexandria database"}, "values": {"electron_mass_mₑ": "over 50", "electron_masses_by_direction_mₑ": {"along a": 38, "along c": 39, "along b": "over 50"}, "electron_density_of_states_mass_mₑ": 31, "effective_density_of_conduction_states_at_300_K_per_cm3": 4.4e+21, "distance_to_the_next_conduction_band_of_its_spin_eV": 0.0, "hole_mass_mₑ": "over 50", "hole_masses_by_direction_mₑ": {"along b": "over 50", "along a": "over 50", "along c": "over 50"}, "hole_density_of_states_mass_mₑ": 33, "effective_density_of_valence_states_at_300_K_per_cm3": 4.8e+21, "distance_to_the_next_valence_band_of_its_spin_eV": 2.02}, "ground_state": {"method": "r²SCAN+U", "program": "dft", "energy_above_hull_meV_per_atom": 6, "magnetic_order": "antiferromagnetic"}, "notes_on_the_results": {"notes": ["Electrons: 37.9 mₑ along a, 39.0 along c and over 1100 along b, with a harmonic mean of 57. Their density-of-states mass, with all bands and valleys, is 31.4 mₑ. At the edge's own wavevector, the next band of its spin lies 0.09 eV higher. Among the states within 0.1 eV of the edge, that vertical distance falls to zero.", "Holes: 2100 mₑ along b, 36000 along a and 71000 along c, with a harmonic mean of 5700. Their density-of-states mass, with all bands and valleys, is 33.0 mₑ. At the edge's own wavevector, the next band of its spin lies 2.03 eV lower. Among the states within 0.1 eV of the edge, that vertical distance falls to about 2.02 eV.", "The gap of these bands, 0.62 eV, is well under HSE06's, 1.20, but HSE06 can overstate the gaps of such compounds, so either may be the nearer.", "The magnetic cell is twice as large as the crystal's primitive cell. That folds the bands, so the next band can be the same one, brought from another wavevector.", "The remaining notes are on the crystal's structure and ground state.", "The crystal's relaxation began in space group P6/mmm with 13 atoms in the primitive cell, and didn't keep that symmetry."], "on_the_method": {"known_error": "We have no test on magnets or on bands as narrow as its electrons' and holes', whose masses depend strongly on the functional and the U, and whose real carriers often hop as small polarons."}}, "run_times": {"this_property": ["r²SCAN+U single point with band energies, 5 runs (26 atoms, 5×5×5 k-mesh, spin-polarised): from 46 s (bands at 88 k-points) to 3.9 min (bands at 320 k-points) on 16 vCPUs, summing to 8.7 min.", "BoltzTraP2, band interpolation and Boltzmann transport (26 atoms, 14 bands, 78 irreducible k-points): 6 s on 4 vCPUs (AMD EPYC).", "Together these used 2.3 vCPU-hours."]}}